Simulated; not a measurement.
{"formula": "ScHf2Sb", "space_group": "Cmcm", "property": "relaxed structure and formation energy", "method": {"name": "r²SCAN", "program": "dft", "known_error": "On compounds other than oxides and halides in our tests, it missed measured formation enthalpies by 0.06 eV per atom and volumes by 1.6% on average. Its competing phases and elements may have used any of our builds. Put on one zero, their energies agreed within 0.13 meV per atom in nine of ten, but about one magnetic run in fifty ended in another state."}, "notes": ["A learned potential took the relaxation's first steps, and DFT finished it. No distortion of lower symmetry was looked for, except any that an order of spins or orbitals brings, so the crystal may be unstable against one.", "The values with spin–orbit coupling rest on a further run, with no atom moved. All the others leave it out.", "The hull is built from a list of measured and predicted phases of these elements, in the same method. Most of those were relaxed by a learned potential and then loosely by DFT, which in a few left the potential's cell as it was.", "In our tests the cohesive energies of 22 transition metals missed by 0.4 eV per atom on average, and a compound carries its elements' errors in proportion.", "The states at the Fermi level are averaged over about 0.1 eV.", "A label such as Hf1 counts that element's sites, in the structure's order.", "The formation energy is relative to hcp Sc (ferromagnetic in r²SCAN, unlike the real metal; the moments lower that metal by about 40 meV per Sc atom), hcp Hf and rhombohedral Sb.", "Our list of phases has no other structure of this formula, so none was compared."], "values": {"formation_energy_eV_per_atom": -0.601, "energy_above_hull_meV_per_atom": 0, "cohesive_energy_eV_per_atom": 5.43, "band_gap_eV": 0.0, "states_at_fermi_level_per_eV_per_atom": 0.76, "unenhanced_sommerfeld_coefficient_mJ_per_K2_per_mol_of_atoms": 1.78, "density_g_per_cm3": 9.47, "volume_Å3_per_atom": 22.96, "magnetic_order": "none", "formation_energy_with_spin_orbit_eV_per_atom": -0.599, "band_gap_with_spin_orbit_eV": 0.0, "states_at_fermi_level_with_spin_orbit_per_eV_per_atom": 0.76, "dimensions_of_bonding": 3, "is_polar": false, "nearest_neighbours_Å": {"Sc–Sb": 2.91, "Hf–Hf": 3.0}, "neighbours": {"Sc": "5 Sb (1 at 2.91 and 4 at 3.04 Å) and 4 Hf (2 at 3.48 and 2 at 3.51 Å)", "Hf1": "8 Hf (4 at 3.00, 2 at 3.05 and 2 at 3.08 Å), 2 Sb at 3.12 Å and 2 Sc at 3.51 Å [cuboctahedron]", "Hf2": "8 Hf (4 at 3.00, 2 at 3.08 and 2 at 3.11 Å), 2 Sb at 3.09 Å and 2 Sc at 3.48 Å [cuboctahedron]", "Sb": "5 Sc (1 at 2.91 and 4 at 3.04 Å) and 4 Hf (2 at 3.09 and 2 at 3.12 Å)"}, "shortest_distances_of_other_pairs_Å": {"Sc–Sc": 3.85}, "lowest_mixture_of_other_formulas": [{"formula": "ScHfSb", "space_group": "P4/nmm", "share_of_atoms": 0.75, "formation_energy_eV_per_atom": -0.756, "structure_is_from": "Alexandria"}, {"formula": "Hf", "share_of_atoms": 0.25}], "energy_above_that_mixture_meV_per_atom": -34}, "structure": {"cell": {"a": 4.237, "b": 20.394, "c": 4.251}, "sites": [["Sc", "4c", 0, 0.191, 0.25], ["Hf", "4c", 0, 0.5538, 0.25], ["Hf", "4c", 0, 0.9444, 0.25], ["Sb", "4c", 0, 0.3339, 0.25]], "relaxed_in": "r²SCAN", "before_relaxation": {"source": "a calculated one from the Alexandria database", "space_group": "Cmcm", "cell": {"a": 4.246, "b": 20.429, "c": 4.264}, "sites": [["Sc", "4c", 0, 0.1908, 0.25], ["Hf", "4c", 0, 0.5541, 0.25], ["Hf", "4c", 0, 0.9446, 0.25], ["Sb", "4c", 0, 0.3337, 0.25]]}}, "notes_on_the_results": {"notes": ["The relaxed crystal is itself among the listed phases, one from Alexandria.", "No lower state came from starting with parallel or opposed spins."]}, "run_times": {"relaxation_and_ground_state": ["The learned potential PET-MAD, first guess at the structure, which DFT may not use (8 atoms): 11 s on 4 vCPUs (AMD EPYC).", "r²SCAN single point, 10 runs: from 8 s (8 atoms, 216 k-points, light settings) to 54 s (16 atoms, 100 k-points, spin-polarised, light settings) on 4 vCPUs, summing to 3.6 min.", "r²SCAN single point (16 atoms, 144 k-points, spin-polarised, light settings): 4 s on one H100 GPU.", "r²SCAN single point, 2 runs (16 atoms, spin-polarised, light settings): 16 s (100 k-points) and 22 s (108 k-points) on 16 vCPUs (AMD EPYC).", "r²SCAN relaxation (8 atoms, 196 k-points, 5 steps): 27 s on 4 vCPUs (Intel Xeon 6975P-C).", "r²SCAN single point with band energies (8 atoms, 270 k-points, bands at 254 k-points): 29 s on 4 vCPUs (Intel Xeon 6975P-C).", "r²SCAN single point with density of states (8 atoms, 100 k-points, 800-point k-mesh for the density of states): 19 s on 4 vCPUs (Intel Xeon 6975P-C).", "r²SCAN+SOC single point with density of states (8 atoms, 100 k-points, 800-point k-mesh for the density of states): 4 s on one H100 GPU.", "Together these used 30 vCPU-minutes and 8 s of an H100."]}}